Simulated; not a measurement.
{"formula": "C14H12Cl2N2", "space_group": "P2_1/c", "property": "relaxed structure and formation energy", "method": {"name": "r²SCAN+rVV10", "program": "dft", "known_error": "On molecular and organic crystals with hydrogen in our tests, none with a Hubbard U, it put 14 formation energies 0.1 eV per atom below their measured enthalpies, and made volumes 5% too small, on average. Its competing phases and elements may have used any of our builds. Put on one zero, their energies agreed within 0.13 meV per atom in nine of ten, but about one magnetic run in fifty ended in another state."}, "notes": ["The hull is built from a list of measured and predicted phases of these elements, in the same method. Most of those were relaxed by a learned potential and then loosely by DFT, which in a few left the potential's cell as it was.", "The formation energy leaves out zero-point energy, which matters with so much hydrogen.", "The cohesive energy is relative to free atoms, and not to free molecules.", "An organic compound can lie far above the hull and still keep, since its bonds change only over high barriers.", "The groups are judged by their atoms' distances, and leave out bonds to metals.", "A label such as C1 counts that element's sites, in the structure's order.", "The formation energy is relative to graphite, H₂ molecules, N₂ molecules and Cl₂ molecules.", "Our list of phases has no other structure of this formula, so none was compared.", "In a crystal of molecules, the gap in r²SCAN+rVV10 was typically 35 to 45% narrower than by G₀W₀ in our tests."], "structure": {"cell": {"a": 7.661, "b": 5.641, "c": 15.488, "beta": 116.29}, "sites": [["C", "4e", 0.115, 0.0836, 0.1765], ["C", "4e", 0.1388, 0.1805, 0.099], ["C", "4e", 0.1874, 0.197, 0.2645], ["C", "4e", 0.2452, 0.1081, 0.615], ["C", "4e", 0.2865, 0.0869, 0.7788], ["C", "4e", 0.3154, -0.0079, 0.7029], ["C", "4e", 0.3664, 0.5366, 0.3739], ["H", "4e", 0.0392, 0.5838, 0.6651], ["H", "4e", 0.1676, 0.1183, 0.3236], ["H", "4e", 0.351, 0.7286, 0.3646], ["H", "4e", 0.2948, 0.0225, 0.9173], ["H", "4e", 0.394, 0.6732, 0.2124], ["H", "4e", 0.5221, 0.4998, 0.4148], ["N", "4e", 0.065, 0.0769, 0.0077], ["Cl", "4e", 0.2896, 0.5155, 0.0243]], "relaxed_in": "r²SCAN+rVV10", "before_relaxation": {"source": "a measured one from the Crystallography Open Database", "space_group": "P2_1/c", "cell": {"a": 8.103, "b": 5.686, "c": 15.664, "beta": 115.03}, "sites": [["C", "4e", 0.1128, 0.0804, 0.1744], ["C", "4e", 0.1348, 0.1764, 0.098], ["C", "4e", 0.1874, 0.1889, 0.2613], ["C", "4e", 0.2382, 0.1194, 0.6126], ["C", "4e", 0.2868, 0.104, 0.7752], ["C", "4e", 0.3121, 0.0104, 0.7], ["C", "4e", 0.3688, 0.5148, 0.3703], ["H", "4e", 0.0473, 0.5584, 0.6668], ["H", "4e", 0.1711, 0.1226, 0.3115], ["H", "4e", 0.3216, 0.6717, 0.3647], ["H", "4e", 0.3381, 0.0727, 0.914], ["H", "4e", 0.3794, 0.627, 0.2082], ["H", "4e", 0.4988, 0.5209, 0.3927], ["N", "4e", 0.0595, 0.0762, 0.006], ["Cl", "4e", 0.2775, 0.5044, 0.0215]]}}, "values": {"formation_energy_eV_per_atom": -0.011, "energy_above_hull_meV_per_atom": 314, "cohesive_energy_eV_per_atom": 4.95, "band_gap_eV": 2.1, "gap_is_direct": false, "least_direct_gap_eV": 2.13, "density_g_per_cm3": 1.54, "volume_Å3_per_atom": 10.0, "magnetic_order": "none", "covalent_groups_of_non_metals_per_formula_unit": {"C14H12Cl2N2": 1}, "dimensions_of_bonding": 0, "is_polar": false, "nearest_neighbours_Å": {"C–H": 1.08, "N–N": 1.26, "C–C": 1.38, "C–N": 1.4, "C–Cl": 1.73}, "neighbours": {"C1, C3 and C6": "1 H at 1.08 to 1.09 Å and 2 C at 1.38 to 1.40 Å (C–C–C 121°)", "C2": "1 N at 1.40 Å and 2 C at 1.40 Å", "C4": "2 C at 1.39 and 1.40 Å (121° apart) and 1 Cl at 1.73 Å", "C5": "3 C (2 at 1.40 and 1 at 1.49 Å)", "C7": "3 H at 1.09 Å and 1 C at 1.49 Å", "H1, H2, H3, H4, H5 and H6": "1 C at 1.08 to 1.09 Å", "N": "1 N at 1.26 Å and 1 C at 1.40 Å (N–N–C 114°)", "Cl": "1 C at 1.73 Å"}, "lowest_mixture_of_other_formulas": [{"formula": "C", "share_of_atoms": 0.433}, {"formula": "NH4Cl", "space_group": "P-43m", "share_of_atoms": 0.4, "formation_energy_eV_per_atom": -0.706, "structure_is_from": "the Materials Project"}, {"formula": "CH4", "space_group": "I-43m", "share_of_atoms": 0.167, "formation_energy_eV_per_atom": -0.258, "structure_is_from": "the Materials Project"}], "energy_above_that_mixture_meV_per_atom": 314}, "measured": ["Measured at an unlisted temperature: a = 8.103 Å, b = 5.686 Å, c = 15.664 Å and β = 115.03° (Crispini et al., Acta Crystallographica C, 1998; COD 2007982). The relaxed volume is 8.2% smaller. In the measured cell, the relaxed fractional coordinates put every atom but H within 0.15 Å of its measured place, and every H within 0.48 Å. A measured place of H is often rough, above all where it was found with X-rays, which hardly see H and put it too near the atom that it is bonded to."], "notes_on_the_results": {"notes": ["DFT reaches this structure both by itself and after a learned potential has taken the relaxation's first steps. No distortion of lower symmetry was looked for, except any that an order of spins or orbitals brings, so the crystal may be unstable against one.", "Its volume ends 8% smaller than in the measured structure from which it began. The calculation leaves out thermal and zero-point expansion.", "The strongest bonds, judged by their lengths, form separate C₁₄H₁₂N₂Cl₂ groups, and the shortest contact between those is H–H at 2.32 Å. Between atoms other than H it is N–Cl at 3.42 Å.", "No moments survive from a start with parallel spins.", "The band gap is indirect, from a point near k = (0.5, 0.43, 0) to a point near k = (0.03, 0.42, −0.03). The least direct gap lies at a point near k = (0.03, 0.38, −0.03). Here k is in the reciprocal axes of the conventional cell."]}, "run_times": {"relaxation_and_ground_state": ["The learned potential PET-MAD, first guess at the structure, which DFT may not use (60 atoms): 36 s on 4 vCPUs (AMD EPYC).", "r²SCAN+rVV10 single point, 2 runs (60 atoms, 18 k-points, spin-polarised): 17 to 23 s each on 16 vCPUs (Intel Xeon).", "r²SCAN+rVV10 relaxation, 5 runs (60 atoms): from 5 s (12 k-points, 2 steps) to 58 s (18 k-points, 15 steps) on 16 vCPUs, summing to 1.9 min.", "r²SCAN+rVV10 single point with band energies, 3 runs (60 atoms, 18 k-points): from 8 s (bands at 46 k-points) to 21 s (bands at 37 k-points) on 16 vCPUs, summing to 39 s.", "Together these used 54 vCPU-minutes."]}}